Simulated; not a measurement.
{"material": "amorphous Zn₀.₈Hf₀.₂O₁.₂ on GaN", "family": "amorphous insulators on GaN and silicon carbide", "design": {"channel": "GaN", "host": "Zn", "guest": "Hf", "share": 0.2, "nitrogen": 0}, "what": "one periodic stack of amorphous Zn₀.₈Hf₀.₂O₁.₂ and GaN(0001), with two interfaces", "formula": "Ga120Hf12Zn48H18N120O81", "method": "Quenched from the melt with the learned potential PET-MAD, and partly relaxed in r²SCAN with the channel's inner planes held. The barriers use this stack's line-up, HSE06 edges for the channel, and dielectric-dependent PBE0 edges for the vibrating glass. The channel is two mirrored halves, whose backs are capped with hydrogen and face each other across a gap.", "check_against_measurements": {"summary": "Barriers for holes were compared with 18 photoemission values from three groups, mostly of simple oxides on GaN. A change of insulator within one group's values was 0.63 eV off, against 1.03 eV for predicting no change, but among the metal oxides alone it was hardly better than predicting no change. Barriers for electrons failed the same check (1.6 eV off, no better than no change), and oxynitrides, the interface's own dipole and the other properties are unchecked.", "properties": {"barrier for holes": {"bar": "missed, with an error in a change of 0.63 eV, where 0.5 was allowed and predicting no change gives 1.03", "least_change_taken_as_resolved": "0.65 eV"}}, "failed": {"barrier for electrons": "an error in a change of 1.63 eV, against a bar of 0.50 and 1.60 for predicting no change"}}, "known_limit": "Against 12 measured cases on GaN and SiC, ten of this method's conduction edges were within about 0.8 eV, as often high as low. MgO's was about 3 eV too low, and that of an oxide of Al and Ti 1.5 eV too high. So a change in the barrier for electrons between insulators was no better than predicting none.", "caveats": ["By our own rule, a cell is partly crystallised if its cations' strongest Bragg peak is over half a perfect crystal's. Glassy ones have 0.15 to 0.4 of it, and some lie between.", "The hybrid's gaps of these glasses can miss those of real films by about 2 eV either way. Silica's is 9.9 eV against a measured 8.9 (Afanas'ev and Stesmans, 2000), and MgO's barriers on GaN are 2.3 eV for holes and 0.1 for electrons, against a measured 1.2 and 2.8 (Supardan and colleagues, 2019)."], "against_photoemission": "This very pair wasn't compared. In the check's ZnO on GaN, the barrier for holes is 0.71 eV below one group's measured value. This design may miss by another amount.", "quench_ps": 14.1, "partly_crystallised": false, "strongest_bragg_peak_of_the_cations": 0.259, "barriers_ev": {"electrons": 0.059, "holes": 0.793}, "r2scan_gap_at_one_k_point_ev": 1.918, "largest_force_left_ev_angstrom": 0.099, "structure_from_learned_potential": {"lattice_angstrom": [[9.567, 5.524, 0.0], [-9.567, 5.524, 0.0], [0.0, 0.0, 49.338]], "sites_fractional": [["Ga", 0.997, 0.4968, 0.5692], ["Ga", 0.1657, 0.8312, 0.5702], ["Ga", 0.9971, 0.9939, 0.568], ["Ga", 0.1605, 0.3264, 0.5671], ["Ga", 0.3303, 0.6628, 0.5687], ["Ga", 0.3299, 0.1632, 0.5673], ["Ga", 0.4995, 0.4958, 0.5662], ["Ga", 0.6625, 0.8292, 0.5672], ["Ga", 0.4996, 0.9975, 0.5688], ["Ga", 0.6634, 0.3283, 0.5689], ["Ga", 0.8292, 0.6608, 0.5679], ["Ga", 0.8303, 0.1642, 0.5683], ["N", 0.1648, 0.6653, 0.5565], ["N", 0.3311, 0.9954, 0.5562], ["N", 0.162, 0.1609, 0.5549], ["N", 0.3298, 0.4958, 0.5557], ["N", 0.4955, 0.8291, 0.5555], ["N", 0.4981, 0.3285, 0.5547], ["N", 0.6646, 0.6643, 0.5546], ["N", 0.8315, 0.9975, 0.5558], ["N", 0.6648, 0.1632, 0.5555], ["N", 0.8299, 0.4942, 0.5558], ["N", 0.9996, 0.8287, 0.556], ["N", 0.9958, 0.3301, 0.5553], ["Ga", 0.1663, 0.6668, 0.5165], ["Ga", 0.3329, 0.9988, 0.5163], ["Ga", 0.1661, 0.1659, 0.5156], ["Ga", 0.3328, 0.4999, 0.5159], ["Ga", 0.4992, 0.8329, 0.516], ["Ga", 0.5002, 0.3325, 0.5155], ["Ga", 0.6669, 0.6667, 0.5154], ["Ga", 0.8334, 0.0001, 0.516], ["Ga", 0.6665, 0.1664, 0.5161], ["Ga", 0.8329, 0.4989, 0.5162], ["Ga", 0.0005, 0.8327, 0.5162], ["Ga", 0.9992, 0.3331, 0.5159], ["N", 0.0, 0.5, 0.5031], ["N", 0.1667, 0.8333, 0.5031], ["N", 0.0, 0.0, 0.5031], ["N", 0.1667, 0.3333, 0.5031], ["N", 0.3333, 0.6667, 0.5031], ["N", 0.3333, 0.1667, 0.5031], ["N", 0.5, 0.5, 0.5031], ["N", 0.6667, 0.8333, 0.5031], ["N", 0.5, 0.0, 0.5031], ["N", 0.6667, 0.3333, 0.5031], ["N", 0.8333, 0.6667, 0.5031], ["N", 0.8333, 0.1667, 0.5031], ["Ga", 0.0, 0.5, 0.4634], ["Ga", 0.1667, 0.8333, 0.4634], ["Ga", 0.0, 0.0, 0.4634], ["Ga", 0.1667, 0.3333, 0.4634], ["Ga", 0.3333, 0.6667, 0.4634], ["Ga", 0.3333, 0.1667, 0.4634], ["Ga", 0.5, 0.5, 0.4634], ["Ga", 0.6667, 0.8333, 0.4634], ["Ga", 0.5, 0.0, 0.4634], ["Ga", 0.6667, 0.3333, 0.4634], ["Ga", 0.8333, 0.6667, 0.4634], ["Ga", 0.8333, 0.1667, 0.4634], ["N", 0.1667, 0.6667, 0.4504], ["N", 0.3333, 1.0, 0.4504], ["N", 0.1667, 0.1667, 0.4504], ["N", 0.3333, 0.5, 0.4504], ["N", 0.5, 0.8333, 0.4504], ["N", 0.5, 0.3333, 0.4504], ["N", 0.6667, 0.6667, 0.4504], ["N", 0.8333, 1.0, 0.4504], ["N", 0.6667, 0.1667, 0.4504], ["N", 0.8333, 0.5, 0.4504], ["N", 0.0, 0.8333, 0.4504], ["N", 1.0, 0.3333, 0.4504], ["Ga", 0.1667, 0.6667, 0.4108], ["Ga", 0.3333, 1.0, 0.4108], ["Ga", 0.1667, 0.1667, 0.4108], ["Ga", 0.3333, 0.5, 0.4108], ["Ga", 0.5, 0.8333, 0.4108], ["Ga", 0.5, 0.3333, 0.4108], ["Ga", 0.6667, 0.6667, 0.4108], ["Ga", 0.8333, 1.0, 0.4108], ["Ga", 0.6667, 0.1667, 0.4108], ["Ga", 0.8333, 0.5, 0.4108], ["Ga", 0.0, 0.8333, 0.4108], ["Ga", 1.0, 0.3333, 0.4108], ["N", 0.0, 0.5, 0.3978], ["N", 0.1667, 0.8333, 0.3978], ["N", 0.0, 0.0, 0.3978], ["N", 0.1667, 0.3333, 0.3978], ["N", 0.3333, 0.6667, 0.3978], ["N", 0.3333, 0.1667, 0.3978], ["N", 0.5, 0.5, 0.3978], ["N", 0.6667, 0.8333, 0.3978], ["N", 0.5, 0.0, 0.3978], ["N", 0.6667, 0.3333, 0.3978], ["N", 0.8333, 0.6667, 0.3978], ["N", 0.8333, 0.1667, 0.3978], ["Ga", 0.0, 0.5, 0.3581], ["Ga", 0.1667, 0.8333, 0.3581], ["Ga", 0.0, 0.0, 0.3581], ["Ga", 0.1667, 0.3333, 0.3581], ["Ga", 0.3333, 0.6667, 0.3581], ["Ga", 0.3333, 0.1667, 0.3581], ["Ga", 0.5, 0.5, 0.3581], ["Ga", 0.6667, 0.8333, 0.3581], ["Ga", 0.5, 0.0, 0.3581], ["Ga", 0.6667, 0.3333, 0.3581], ["Ga", 0.8333, 0.6667, 0.3581], ["Ga", 0.8333, 0.1667, 0.3581], ["N", 0.1667, 0.6667, 0.3451], ["N", 0.3333, 1.0, 0.3451], ["N", 0.1667, 0.1667, 0.3451], ["N", 0.3333, 0.5, 0.3451], ["N", 0.5, 0.8333, 0.3451], ["N", 0.5, 0.3333, 0.3451], ["N", 0.6667, 0.6667, 0.3451], ["N", 0.8333, 1.0, 0.3451], ["N", 0.6667, 0.1667, 0.3451], ["N", 0.8333, 0.5, 0.3451], ["N", 0.0, 0.8333, 0.3451], ["N", 1.0, 0.3333, 0.3451], ["H", 0.3333, 1.0, 0.3245], ["H", 0.1667, 0.1667, 0.3245], ["H", 0.3333, 0.5, 0.3245], ["H", 0.5, 0.8333, 0.3245], ["H", 0.6667, 0.6667, 0.3245], ["H", 0.6667, 0.1667, 0.3245], ["H", 0.8333, 0.5, 0.3245], ["H", 0.0, 0.8333, 0.3245], ["H", 1.0, 0.3333, 0.3245], ["Ga", 0.0011, 0.5003, 0.9985], ["Ga", 0.1685, 0.8338, 0.9999], ["Ga", 0.004, 0.002, 0.9999], ["Ga", 0.169, 0.3335, 0.0004], ["Ga", 0.3352, 0.6679, 0.0005], ["Ga", 0.3341, 0.1708, 0.0009], ["Ga", 0.5042, 0.5042, 0.0005], ["Ga", 0.6684, 0.8361, 0.0016], ["Ga", 0.5005, 0.0002, 0.0007], ["Ga", 0.6694, 0.3379, 1.0], ["Ga", 0.8371, 0.6666, 0.0006], ["Ga", 0.8342, 0.1655, 0.9984], ["N", 0.1672, 0.6662, 0.0126], ["N", 0.334, 0.0016, 0.0129], ["N", 0.1678, 0.1684, 0.0139], ["N", 0.3361, 0.5024, 0.0133], ["N", 0.4999, 0.8342, 0.0137], ["N", 0.5032, 0.3371, 0.0131], ["N", 0.671, 0.6694, 0.0134], ["N", 0.8364, 0.0019, 0.0131], ["N", 0.6676, 0.1688, 0.0123], ["N", 0.8368, 0.5001, 0.0132], ["N", 0.0029, 0.834, 0.0129], ["N", 0.0007, 0.334, 0.0118], ["Ga", 0.1664, 0.6663, 0.0523], ["Ga", 0.3333, 0.0001, 0.0525], ["Ga", 0.1667, 0.1669, 0.0529], ["Ga", 0.3338, 0.5003, 0.0526], ["Ga", 0.4997, 0.8333, 0.053], ["Ga", 0.5007, 0.3339, 0.0526], ["Ga", 0.6673, 0.6669, 0.0528], ["Ga", 0.8343, 0.0009, 0.0525], ["Ga", 0.6673, 0.1672, 0.0521], ["Ga", 0.8341, 0.4999, 0.0526], ["Ga", 0.0005, 0.8337, 0.0525], ["Ga", 0.9999, 0.3335, 0.0519], ["N", 0.0, 0.5, 0.0656], ["N", 0.1667, 0.8333, 0.0656], ["N", 0.0, 0.0, 0.0656], ["N", 0.1667, 0.3333, 0.0656], ["N", 0.3333, 0.6667, 0.0656], ["N", 0.3333, 0.1667, 0.0656], ["N", 0.5, 0.5, 0.0656], ["N", 0.6667, 0.8333, 0.0656], ["N", 0.5, 0.0, 0.0656], ["N", 0.6667, 0.3333, 0.0656], ["N", 0.8333, 0.6667, 0.0656], ["N", 0.8333, 0.1667, 0.0656], ["Ga", 0.0, 0.5, 0.1053], ["Ga", 0.1667, 0.8333, 0.1053], ["Ga", 0.0, 0.0, 0.1053], ["Ga", 0.1667, 0.3333, 0.1053], ["Ga", 0.3333, 0.6667, 0.1053], ["Ga", 0.3333, 0.1667, 0.1053], ["Ga", 0.5, 0.5, 0.1053], ["Ga", 0.6667, 0.8333, 0.1053], ["Ga", 0.5, 0.0, 0.1053], ["Ga", 0.6667, 0.3333, 0.1053], ["Ga", 0.8333, 0.6667, 0.1053], ["Ga", 0.8333, 0.1667, 0.1053], ["N", 0.1667, 0.6667, 0.1183], ["N", 0.3333, 1.0, 0.1183], ["N", 0.1667, 0.1667, 0.1183], ["N", 0.3333, 0.5, 0.1183], ["N", 0.5, 0.8333, 0.1183], ["N", 0.5, 0.3333, 0.1183], ["N", 0.6667, 0.6667, 0.1183], ["N", 0.8333, 1.0, 0.1183], ["N", 0.6667, 0.1667, 0.1183], ["N", 0.8333, 0.5, 0.1183], ["N", 0.0, 0.8333, 0.1183], ["N", 1.0, 0.3333, 0.1183], ["Ga", 0.1667, 0.6667, 0.1579], ["Ga", 0.3333, 1.0, 0.1579], ["Ga", 0.1667, 0.1667, 0.1579], ["Ga", 0.3333, 0.5, 0.1579], ["Ga", 0.5, 0.8333, 0.1579], ["Ga", 0.5, 0.3333, 0.1579], ["Ga", 0.6667, 0.6667, 0.1579], ["Ga", 0.8333, 1.0, 0.1579], ["Ga", 0.6667, 0.1667, 0.1579], ["Ga", 0.8333, 0.5, 0.1579], ["Ga", 0.0, 0.8333, 0.1579], ["Ga", 1.0, 0.3333, 0.1579], ["N", 0.0, 0.5, 0.1709], ["N", 0.1667, 0.8333, 0.1709], ["N", 0.0, 0.0, 0.1709], ["N", 0.1667, 0.3333, 0.1709], ["N", 0.3333, 0.6667, 0.1709], ["N", 0.3333, 0.1667, 0.1709], ["N", 0.5, 0.5, 0.1709], ["N", 0.6667, 0.8333, 0.1709], ["N", 0.5, 0.0, 0.1709], ["N", 0.6667, 0.3333, 0.1709], ["N", 0.8333, 0.6667, 0.1709], ["N", 0.8333, 0.1667, 0.1709], ["Ga", 0.0, 0.5, 0.2106], ["Ga", 0.1667, 0.8333, 0.2106], ["Ga", 0.0, 0.0, 0.2106], ["Ga", 0.1667, 0.3333, 0.2106], ["Ga", 0.3333, 0.6667, 0.2106], ["Ga", 0.3333, 0.1667, 0.2106], ["Ga", 0.5, 0.5, 0.2106], ["Ga", 0.6667, 0.8333, 0.2106], ["Ga", 0.5, 0.0, 0.2106], ["Ga", 0.6667, 0.3333, 0.2106], ["Ga", 0.8333, 0.6667, 0.2106], ["Ga", 0.8333, 0.1667, 0.2106], ["N", 0.1667, 0.6667, 0.2235], ["N", 0.3333, 1.0, 0.2235], ["N", 0.1667, 0.1667, 0.2235], ["N", 0.3333, 0.5, 0.2235], ["N", 0.5, 0.8333, 0.2235], ["N", 0.5, 0.3333, 0.2235], ["N", 0.6667, 0.6667, 0.2235], ["N", 0.8333, 1.0, 0.2235], ["N", 0.6667, 0.1667, 0.2235], ["N", 0.8333, 0.5, 0.2235], ["N", 0.0, 0.8333, 0.2235], ["N", 1.0, 0.3333, 0.2235], ["H", 0.3333, 1.0, 0.2442], ["H", 0.1667, 0.1667, 0.2442], ["H", 0.3333, 0.5, 0.2442], ["H", 0.5, 0.8333, 0.2442], ["H", 0.6667, 0.6667, 0.2442], ["H", 0.6667, 0.1667, 0.2442], ["H", 0.8333, 0.5, 0.2442], ["H", 0.0, 0.8333, 0.2442], ["H", 1.0, 0.3333, 0.2442], ["Zn", 0.0242, 0.8634, 0.9385], ["O", 0.7636, 0.8341, 0.8648], ["O", 0.0036, 0.52, 0.9605], ["O", 0.116, 0.1087, 0.6613], ["Zn", 0.9798, 0.8065, 0.6228], ["Zn", 0.3467, 0.98, 0.6279], ["O", 0.819, 0.1514, 0.9615], ["O", 0.8459, 0.8469, 0.9253], ["Hf", 0.6453, 0.3008, 0.7802], ["O", 0.5091, 0.8366, 0.8615], ["Hf", 0.7089, 0.8118, 0.6808], ["O", 0.5219, 0.1743, 0.9212], ["Zn", 0.3417, 0.0183, 0.9466], ["O", 0.2007, 0.5233, 0.9152], ["O", 0.4318, 0.5555, 0.7466], ["O", 0.009, 0.6738, 0.9183], ["Zn", 0.0645, 0.7609, 0.7711], ["O", 0.4129, 0.9823, 0.7113], ["O", 0.8208, 0.6602, 0.6047], ["O", 0.0191, 0.3181, 0.6609], ["Zn", 0.8063, 0.7148, 0.7321], ["Zn", 0.9809, 0.3143, 0.9167], ["Hf", 0.3493, 0.0986, 0.7327], ["Zn", 0.4528, 0.9645, 0.8469], ["Zn", 0.9948, 0.331, 0.622], ["O", 0.7075, 0.7699, 0.7595], ["Zn", 0.3843, 0.0116, 0.7907], ["O", 0.3841, 0.3672, 0.9173], ["O", 0.5051, 0.8713, 0.7612], ["O", 0.7491, 0.1565, 0.8645], ["O", 0.5132, 0.519, 0.9627], ["O", 0.4935, 0.9887, 0.9626], ["O", 0.6918, 0.6402, 0.8153], ["O", 0.5624, 0.8284, 0.7003], ["O", 0.8834, 0.8851, 0.7083], ["Zn", 0.6591, 0.1553, 0.6258], ["O", 0.4007, 0.8606, 0.6523], ["O", 0.7069, 0.5537, 0.9089], ["Zn", 0.832, 0.59, 0.8141], ["O", 0.3328, 0.6661, 0.962], ["Zn", 0.6662, 0.6606, 0.6212], ["O", 0.0233, 0.7047, 0.8076], ["O", 0.6594, 0.8284, 0.6049], ["O", 0.2391, 0.9122, 0.7595], ["O", 0.345, 0.8046, 0.9139], ["Zn", 0.8713, 0.0306, 0.939], ["Hf", 0.3537, 0.6691, 0.8833], ["O", 0.4657, 0.1145, 0.8662], ["O", 0.6687, 0.9959, 0.9145], ["Zn", 0.4731, 0.8191, 0.7982], ["Zn", 0.012, 0.9195, 0.678], ["Zn", 0.5247, 0.5077, 0.8942], ["O", 0.6587, 0.6158, 0.7033], ["O", 0.1319, 0.625, 0.6634], ["O", 0.6742, 0.1671, 0.6649], ["O", 0.6085, 0.4544, 0.7682], ["O", 0.8656, 0.7604, 0.6574], ["Zn", 0.4996, 0.8145, 0.626], ["O", 0.4934, 0.6713, 0.918], ["Zn", 0.2439, 0.5043, 0.7239], ["Zn", 0.8288, 0.9918, 0.6198], ["O", 0.7921, 0.979, 0.6573], ["Zn", 0.1798, 0.3024, 0.6735], ["O", 0.6783, 0.3547, 0.9619], ["O", 0.5058, 0.9928, 0.6062], ["O", 0.8315, 0.4547, 0.6939], ["Zn", 0.71, 0.2223, 0.8335], ["O", 0.5795, 0.1258, 0.8045], ["Zn", 0.3409, 0.0773, 0.8936], ["Hf", 0.524, 0.8524, 0.9377], ["Hf", 0.274, 0.7953, 0.6832], ["O", 0.7826, 0.3134, 0.7542], ["Hf", 0.1678, 0.672, 0.9372], ["O", 0.1834, 0.1025, 0.7198], ["O", 0.485, 0.2714, 0.7109], ["O", 0.1508, 0.3149, 0.6048], ["Zn", 0.2782, 0.1098, 0.6781], ["Zn", 0.4899, 0.4452, 0.7229], ["O", 0.3212, 0.1624, 0.6045], ["Zn", 0.0086, 0.4591, 0.6842], ["Zn", 0.1562, 0.6519, 0.6247], ["O", 0.339, 0.8626, 0.8158], ["O", 0.6132, 0.4389, 0.6586], ["O", 0.1751, 0.9002, 0.6803], ["O", 0.7891, 0.1051, 0.7104], ["Zn", 0.1595, 0.7071, 0.8297], ["O", 0.3382, 0.1781, 0.9638], ["O", 0.1639, 0.8291, 0.6097], ["Zn", 0.6795, 0.1819, 0.9448], ["Zn", 0.7967, 0.7457, 0.8932], ["Hf", 0.4885, 0.3177, 0.6282], ["O", 0.3374, 0.3662, 0.6455], ["O", 0.26, 0.6849, 0.717], ["Zn", 0.6319, 0.2973, 0.6837], ["Hf", 0.8347, 0.5125, 0.935], ["Zn", 0.5988, 0.0263, 0.6988], ["O", 0.3228, 0.427, 0.6985], ["O", 0.8277, 0.1626, 0.6068], ["Zn", 0.9011, 0.4824, 0.7324], ["O", 0.2074, 0.6446, 0.8594], ["O", 0.8341, 0.6543, 0.9633], ["Hf", 0.5671, 0.5994, 0.7798], ["Hf", 0.604, 0.7317, 0.8381], ["O", 0.6702, 0.8988, 0.8121], ["O", 0.019, 0.0089, 0.9632], ["Zn", 0.477, 0.5083, 0.6719], ["O", 0.9927, 0.9851, 0.6063], ["Zn", 0.9956, 0.0447, 0.7315], ["O", 0.4174, 0.1461, 0.6519], ["O", 0.5674, 0.6839, 0.6518], ["Zn", 0.498, 0.32, 0.9427], ["O", 0.4518, 0.6336, 0.8067], ["O", 0.926, 0.6549, 0.7459], ["O", 0.18, 0.832, 0.9619], ["O", 0.6515, 0.8306, 0.9644], ["O", 0.4363, 0.1765, 0.7681], ["Zn", 0.7923, 0.5835, 0.6758], ["Zn", 0.3259, 0.484, 0.6183], ["O", 0.328, 0.6526, 0.6073], ["Zn", 0.8489, 0.1611, 0.6742], ["O", 0.8282, 0.3454, 0.9158], ["Zn", 0.642, 0.1852, 0.8914], ["Zn", 0.887, 0.2268, 0.7396], ["O", 0.502, 0.4881, 0.6038], ["Zn", 0.6918, 0.6925, 0.9474], ["Zn", 0.546, 0.7611, 0.7361], ["O", 0.9231, 0.096, 0.7607], ["O", 0.7549, 0.3945, 0.8145], ["Zn", 0.1576, 0.1542, 0.6227], ["Zn", 0.7186, 0.9773, 0.877], ["Zn", 0.3398, 0.8278, 0.7429], ["Hf", 0.3377, 0.4905, 0.9405], ["O", 0.0373, 0.4098, 0.7228], ["O", 0.1942, 0.3439, 0.9635], ["O", 0.0077, 0.4942, 0.6062], ["O", 0.0256, 0.1771, 0.9173], ["O", 0.4641, 0.5791, 0.8656], ["O", 0.2032, 0.016, 0.9192], ["Zn", 0.1682, 0.1646, 0.9391], ["O", 0.6347, 0.3016, 0.6061], ["Zn", 0.7737, 0.959, 0.7802]]}, "structure_after_r2scan": {"lattice_angstrom": [[9.567, 5.524, 0.0], [-9.567, 5.524, 0.0], [0.0, 0.0, 49.338]], "sites_fractional": [["Ga", 0.9992, 0.5004, 0.5699], ["Ga", 0.1664, 0.8336, 0.5705], ["Ga", 0.9985, 0.9966, 0.5685], ["Ga", 0.1613, 0.3282, 0.5677], ["Ga", 0.3308, 0.6645, 0.5694], ["Ga", 0.3308, 0.1662, 0.5673], ["Ga", 0.5006, 0.4982, 0.566], ["Ga", 0.6632, 0.8318, 0.5674], ["Ga", 0.5012, 0.9994, 0.569], ["Ga", 0.665, 0.33, 0.5688], ["Ga", 0.8307, 0.6639, 0.5685], ["Ga", 0.8313, 0.1671, 0.5688], ["N", 0.1662, 0.668, 0.5567], ["N", 0.3324, 0.998, 0.5564], ["N", 0.1625, 0.1632, 0.5549], ["N", 0.3303, 0.4977, 0.5558], ["N", 0.4958, 0.8303, 0.5556], ["N", 0.4998, 0.3309, 0.5547], ["N", 0.6662, 0.667, 0.5547], ["N", 0.8327, 0.0001, 0.556], ["N", 0.666, 0.1649, 0.5554], ["N", 0.8317, 0.4973, 0.5562], ["N", 0.0006, 0.8312, 0.5561], ["N", 0.9971, 0.3331, 0.5557], ["Ga", 0.1666, 0.6671, 0.5167], ["Ga", 0.333, 0.9991, 0.5165], ["Ga", 0.166, 0.1662, 0.5157], ["Ga", 0.3327, 0.5001, 0.516], ["Ga", 0.4991, 0.8329, 0.5161], ["Ga", 0.5004, 0.3328, 0.5156], ["Ga", 0.6673, 0.6671, 0.5156], ["Ga", 0.8337, 0.0006, 0.5162], ["Ga", 0.6666, 0.1665, 0.5161], ["Ga", 0.8332, 0.4994, 0.5165], ["Ga", 0.0006, 0.8331, 0.5164], ["Ga", 0.9993, 0.3335, 0.5162], ["N", 0.0, 0.5, 0.5031], ["N", 0.1667, 0.8333, 0.5031], ["N", 0.0, 0.0, 0.5031], ["N", 0.1667, 0.3333, 0.5031], ["N", 0.3333, 0.6667, 0.5031], ["N", 0.3333, 0.1667, 0.5031], ["N", 0.5, 0.5, 0.5031], ["N", 0.6667, 0.8333, 0.5031], ["N", 0.5, 0.0, 0.5031], ["N", 0.6667, 0.3333, 0.5031], ["N", 0.8333, 0.6667, 0.5031], ["N", 0.8333, 0.1667, 0.5031], ["Ga", 0.0, 0.5, 0.4634], ["Ga", 0.1667, 0.8333, 0.4634], ["Ga", 0.0, 0.0, 0.4634], ["Ga", 0.1667, 0.3333, 0.4634], ["Ga", 0.3333, 0.6667, 0.4634], ["Ga", 0.3333, 0.1667, 0.4634], ["Ga", 0.5, 0.5, 0.4634], ["Ga", 0.6667, 0.8333, 0.4634], ["Ga", 0.5, 0.0, 0.4634], ["Ga", 0.6667, 0.3333, 0.4634], ["Ga", 0.8333, 0.6667, 0.4634], ["Ga", 0.8333, 0.1667, 0.4634], ["N", 0.1667, 0.6667, 0.4504], ["N", 0.3333, 1.0, 0.4504], ["N", 0.1667, 0.1667, 0.4504], ["N", 0.3333, 0.5, 0.4504], ["N", 0.5, 0.8333, 0.4504], ["N", 0.5, 0.3333, 0.4504], ["N", 0.6667, 0.6667, 0.4504], ["N", 0.8333, 1.0, 0.4504], ["N", 0.6667, 0.1667, 0.4504], ["N", 0.8333, 0.5, 0.4504], ["N", 0.0, 0.8333, 0.4504], ["N", 1.0, 0.3333, 0.4504], ["Ga", 0.1667, 0.6667, 0.4108], ["Ga", 0.3333, 1.0, 0.4108], ["Ga", 0.1667, 0.1667, 0.4108], ["Ga", 0.3333, 0.5, 0.4108], ["Ga", 0.5, 0.8333, 0.4108], ["Ga", 0.5, 0.3333, 0.4108], ["Ga", 0.6667, 0.6667, 0.4108], ["Ga", 0.8333, 1.0, 0.4108], ["Ga", 0.6667, 0.1667, 0.4108], ["Ga", 0.8333, 0.5, 0.4108], ["Ga", 0.0, 0.8333, 0.4108], ["Ga", 1.0, 0.3333, 0.4108], ["N", 0.0, 0.5, 0.3978], ["N", 0.1667, 0.8333, 0.3978], ["N", 0.0, 0.0, 0.3978], ["N", 0.1667, 0.3333, 0.3978], ["N", 0.3333, 0.6667, 0.3978], ["N", 0.3333, 0.1667, 0.3978], ["N", 0.5, 0.5, 0.3978], ["N", 0.6667, 0.8333, 0.3978], ["N", 0.5, 0.0, 0.3978], ["N", 0.6667, 0.3333, 0.3978], ["N", 0.8333, 0.6667, 0.3978], ["N", 0.8333, 0.1667, 0.3978], ["Ga", 0.0, 0.5, 0.3581], ["Ga", 0.1667, 0.8333, 0.3581], ["Ga", 0.0, 0.0, 0.3581], ["Ga", 0.1667, 0.3333, 0.3581], ["Ga", 0.3333, 0.6667, 0.3581], ["Ga", 0.3333, 0.1667, 0.3581], ["Ga", 0.5, 0.5, 0.3581], ["Ga", 0.6667, 0.8333, 0.3581], ["Ga", 0.5, 0.0, 0.3581], ["Ga", 0.6667, 0.3333, 0.3581], ["Ga", 0.8333, 0.6667, 0.3581], ["Ga", 0.8333, 0.1667, 0.3581], ["N", 0.1667, 0.6667, 0.3451], ["N", 0.3333, 1.0, 0.3451], ["N", 0.1667, 0.1667, 0.3451], ["N", 0.3333, 0.5, 0.3451], ["N", 0.5, 0.8333, 0.3451], ["N", 0.5, 0.3333, 0.3451], ["N", 0.6667, 0.6667, 0.3451], ["N", 0.8333, 1.0, 0.3451], ["N", 0.6667, 0.1667, 0.3451], ["N", 0.8333, 0.5, 0.3451], ["N", 0.0, 0.8333, 0.3451], ["N", 1.0, 0.3333, 0.3451], ["H", 0.3333, 1.0, 0.3245], ["H", 0.1667, 0.1667, 0.3245], ["H", 0.3333, 0.5, 0.3245], ["H", 0.5, 0.8333, 0.3245], ["H", 0.6667, 0.6667, 0.3245], ["H", 0.6667, 0.1667, 0.3245], ["H", 0.8333, 0.5, 0.3245], ["H", 0.0, 0.8333, 0.3245], ["H", 1.0, 0.3333, 0.3245], ["Ga", 0.0004, 0.5004, 0.9987], ["Ga", 0.1685, 0.8343, 0.0002], ["Ga", 0.0036, 0.0019, 0.9995], ["Ga", 0.1683, 0.3332, 0.0006], ["Ga", 0.3346, 0.6679, 0.0006], ["Ga", 0.3339, 0.1709, 0.0009], ["Ga", 0.5036, 0.5044, 0.0006], ["Ga", 0.6676, 0.8363, 0.0014], ["Ga", 0.5004, 0.0005, 0.0003], ["Ga", 0.669, 0.3382, 0.9998], ["Ga", 0.8366, 0.6667, 0.0006], ["Ga", 0.8335, 0.1653, 0.9982], ["N", 0.1668, 0.6662, 0.0127], ["N", 0.3345, 0.002, 0.0129], ["N", 0.1674, 0.168, 0.0139], ["N", 0.3356, 0.5025, 0.0133], ["N", 0.4995, 0.8347, 0.0136], ["N", 0.5031, 0.3374, 0.0131], ["N", 0.6707, 0.6699, 0.0133], ["N", 0.8361, 0.0019, 0.0129], ["N", 0.6673, 0.1691, 0.0121], ["N", 0.8363, 0.5002, 0.0132], ["N", 0.0026, 0.8342, 0.0129], ["N", 0.0, 0.3339, 0.0118], ["Ga", 0.1663, 0.6663, 0.0523], ["Ga", 0.3335, 0.0002, 0.0525], ["Ga", 0.1665, 0.1667, 0.0528], ["Ga", 0.3336, 0.5003, 0.0527], ["Ga", 0.4997, 0.8335, 0.0529], ["Ga", 0.5007, 0.334, 0.0526], ["Ga", 0.6673, 0.6671, 0.0527], ["Ga", 0.8343, 0.0009, 0.0523], ["Ga", 0.6671, 0.1672, 0.052], ["Ga", 0.834, 0.4999, 0.0525], ["Ga", 0.0004, 0.8337, 0.0524], ["Ga", 0.9996, 0.3334, 0.0518], ["N", 0.0, 0.5, 0.0656], ["N", 0.1667, 0.8333, 0.0656], ["N", 0.0, 0.0, 0.0656], ["N", 0.1667, 0.3333, 0.0656], ["N", 0.3333, 0.6667, 0.0656], ["N", 0.3333, 0.1667, 0.0656], ["N", 0.5, 0.5, 0.0656], ["N", 0.6667, 0.8333, 0.0656], ["N", 0.5, 0.0, 0.0656], ["N", 0.6667, 0.3333, 0.0656], ["N", 0.8333, 0.6667, 0.0656], ["N", 0.8333, 0.1667, 0.0656], ["Ga", 0.0, 0.5, 0.1053], ["Ga", 0.1667, 0.8333, 0.1053], ["Ga", 0.0, 0.0, 0.1053], ["Ga", 0.1667, 0.3333, 0.1053], ["Ga", 0.3333, 0.6667, 0.1053], ["Ga", 0.3333, 0.1667, 0.1053], ["Ga", 0.5, 0.5, 0.1053], ["Ga", 0.6667, 0.8333, 0.1053], ["Ga", 0.5, 0.0, 0.1053], ["Ga", 0.6667, 0.3333, 0.1053], ["Ga", 0.8333, 0.6667, 0.1053], ["Ga", 0.8333, 0.1667, 0.1053], ["N", 0.1667, 0.6667, 0.1183], ["N", 0.3333, 1.0, 0.1183], ["N", 0.1667, 0.1667, 0.1183], ["N", 0.3333, 0.5, 0.1183], ["N", 0.5, 0.8333, 0.1183], ["N", 0.5, 0.3333, 0.1183], ["N", 0.6667, 0.6667, 0.1183], ["N", 0.8333, 1.0, 0.1183], ["N", 0.6667, 0.1667, 0.1183], ["N", 0.8333, 0.5, 0.1183], ["N", 0.0, 0.8333, 0.1183], ["N", 1.0, 0.3333, 0.1183], ["Ga", 0.1667, 0.6667, 0.1579], ["Ga", 0.3333, 1.0, 0.1579], ["Ga", 0.1667, 0.1667, 0.1579], ["Ga", 0.3333, 0.5, 0.1579], ["Ga", 0.5, 0.8333, 0.1579], ["Ga", 0.5, 0.3333, 0.1579], ["Ga", 0.6667, 0.6667, 0.1579], ["Ga", 0.8333, 1.0, 0.1579], ["Ga", 0.6667, 0.1667, 0.1579], ["Ga", 0.8333, 0.5, 0.1579], ["Ga", 0.0, 0.8333, 0.1579], ["Ga", 1.0, 0.3333, 0.1579], ["N", 0.0, 0.5, 0.1709], ["N", 0.1667, 0.8333, 0.1709], ["N", 0.0, 0.0, 0.1709], ["N", 0.1667, 0.3333, 0.1709], ["N", 0.3333, 0.6667, 0.1709], ["N", 0.3333, 0.1667, 0.1709], ["N", 0.5, 0.5, 0.1709], ["N", 0.6667, 0.8333, 0.1709], ["N", 0.5, 0.0, 0.1709], ["N", 0.6667, 0.3333, 0.1709], ["N", 0.8333, 0.6667, 0.1709], ["N", 0.8333, 0.1667, 0.1709], ["Ga", 0.0, 0.5, 0.2106], ["Ga", 0.1667, 0.8333, 0.2106], ["Ga", 0.0, 0.0, 0.2106], ["Ga", 0.1667, 0.3333, 0.2106], ["Ga", 0.3333, 0.6667, 0.2106], ["Ga", 0.3333, 0.1667, 0.2106], ["Ga", 0.5, 0.5, 0.2106], ["Ga", 0.6667, 0.8333, 0.2106], ["Ga", 0.5, 0.0, 0.2106], ["Ga", 0.6667, 0.3333, 0.2106], ["Ga", 0.8333, 0.6667, 0.2106], ["Ga", 0.8333, 0.1667, 0.2106], ["N", 0.1667, 0.6667, 0.2235], ["N", 0.3333, 1.0, 0.2235], ["N", 0.1667, 0.1667, 0.2235], ["N", 0.3333, 0.5, 0.2235], ["N", 0.5, 0.8333, 0.2235], ["N", 0.5, 0.3333, 0.2235], ["N", 0.6667, 0.6667, 0.2235], ["N", 0.8333, 1.0, 0.2235], ["N", 0.6667, 0.1667, 0.2235], ["N", 0.8333, 0.5, 0.2235], ["N", 0.0, 0.8333, 0.2235], ["N", 1.0, 0.3333, 0.2235], ["H", 0.3333, 1.0, 0.2442], ["H", 0.1667, 0.1667, 0.2442], ["H", 0.3333, 0.5, 0.2442], ["H", 0.5, 0.8333, 0.2442], ["H", 0.6667, 0.6667, 0.2442], ["H", 0.6667, 0.1667, 0.2442], ["H", 0.8333, 0.5, 0.2442], ["H", 0.0, 0.8333, 0.2442], ["H", 1.0, 0.3333, 0.2442], ["Zn", 0.0222, 0.8634, 0.9375], ["O", 0.7536, 0.8299, 0.8643], ["O", 0.0016, 0.5192, 0.9607], ["O", 0.1309, 0.1147, 0.6629], ["Zn", 0.9824, 0.8144, 0.6244], ["Zn", 0.3493, 0.9794, 0.6269], ["O", 0.8155, 0.1489, 0.9614], ["O", 0.8421, 0.8452, 0.9252], ["Hf", 0.6231, 0.2912, 0.7771], ["O", 0.4969, 0.8302, 0.8621], ["Hf", 0.7183, 0.8181, 0.6809], ["O", 0.5217, 0.1758, 0.9205], ["Zn", 0.3402, 0.0174, 0.9466], ["O", 0.1942, 0.5189, 0.9157], ["O", 0.4145, 0.5521, 0.7474], ["O", 0.0075, 0.6755, 0.9188], ["Zn", 0.0569, 0.7544, 0.7715], ["O", 0.4322, 0.9866, 0.7134], ["O", 0.8246, 0.6696, 0.6053], ["O", 0.0274, 0.3331, 0.6614], ["Zn", 0.7947, 0.7095, 0.7329], ["Zn", 0.9883, 0.3234, 0.917], ["Hf", 0.3089, 0.0733, 0.7307], ["Zn", 0.444, 0.9596, 0.8471], ["Zn", 0.9966, 0.3369, 0.6225], ["O", 0.6949, 0.7599, 0.7602], ["Zn", 0.3707, 0.0071, 0.7897], ["O", 0.3795, 0.3646, 0.9177], ["O", 0.5166, 0.8674, 0.7631], ["O", 0.7348, 0.1529, 0.8623], ["O", 0.5111, 0.5186, 0.9629], ["O", 0.4932, 0.9883, 0.9622], ["O", 0.6737, 0.6258, 0.8152], ["O", 0.5756, 0.8376, 0.7009], ["O", 0.8788, 0.8813, 0.7098], ["Zn", 0.6582, 0.1572, 0.6274], ["O", 0.3937, 0.8582, 0.6522], ["O", 0.7024, 0.5522, 0.9089], ["Zn", 0.8194, 0.5824, 0.8129], ["O", 0.33, 0.664, 0.9623], ["Zn", 0.6669, 0.666, 0.621], ["O", 0.0116, 0.6975, 0.808], ["O", 0.6608, 0.8334, 0.6049], ["O", 0.2305, 0.8959, 0.7582], ["O", 0.3413, 0.8022, 0.914], ["Zn", 0.869, 0.0315, 0.938], ["Hf", 0.3432, 0.6633, 0.8835], ["O", 0.4574, 0.1137, 0.8651], ["O", 0.6689, 0.9944, 0.9137], ["Zn", 0.4508, 0.8054, 0.7997], ["Zn", 0.0296, 0.934, 0.6834], ["Zn", 0.5192, 0.5057, 0.8945], ["O", 0.6524, 0.6134, 0.7025], ["O", 0.1257, 0.6496, 0.6659], ["O", 0.6808, 0.17, 0.6665], ["O", 0.5781, 0.4405, 0.7642], ["O", 0.8874, 0.7739, 0.66], ["Zn", 0.5008, 0.8141, 0.6273], ["O", 0.4888, 0.6689, 0.9179], ["Zn", 0.2394, 0.5051, 0.7256], ["Zn", 0.8301, 0.9968, 0.6199], ["O", 0.8018, 0.9865, 0.6576], ["Zn", 0.1823, 0.3082, 0.6742], ["O", 0.6773, 0.3552, 0.9617], ["O", 0.5101, 0.9947, 0.6062], ["O", 0.828, 0.4557, 0.6938], ["Zn", 0.6917, 0.2161, 0.8311], ["O", 0.5664, 0.119, 0.8016], ["Zn", 0.3398, 0.0807, 0.8936], ["Hf", 0.5235, 0.8531, 0.937], ["Hf", 0.286, 0.813, 0.6859], ["O", 0.7599, 0.3073, 0.7507], ["Hf", 0.1658, 0.6728, 0.9379], ["O", 0.1532, 0.1053, 0.7278], ["O", 0.4502, 0.252, 0.7068], ["O", 0.152, 0.3185, 0.6054], ["Zn", 0.3112, 0.1478, 0.6768], ["Zn", 0.4699, 0.4278, 0.7254], ["O", 0.3231, 0.1738, 0.6042], ["Zn", 0.0128, 0.4727, 0.6851], ["Zn", 0.158, 0.6592, 0.627], ["O", 0.3245, 0.8606, 0.8159], ["O", 0.6176, 0.4399, 0.6584], ["O", 0.2043, 0.9396, 0.6921], ["O", 0.8151, 0.1128, 0.7109], ["Zn", 0.1471, 0.7029, 0.8306], ["O", 0.339, 0.1775, 0.9639], ["O", 0.1652, 0.8348, 0.6098], ["Zn", 0.6804, 0.1834, 0.9439], ["Zn", 0.7865, 0.7449, 0.8933], ["Hf", 0.4949, 0.3257, 0.6274], ["O", 0.3444, 0.3725, 0.6464], ["O", 0.2735, 0.693, 0.717], ["Zn", 0.631, 0.298, 0.6839], ["Hf", 0.8321, 0.5123, 0.9347], ["Zn", 0.6193, 0.0376, 0.7031], ["O", 0.3218, 0.4318, 0.6991], ["O", 0.8294, 0.1683, 0.6072], ["Zn", 0.891, 0.4834, 0.7323], ["O", 0.1963, 0.6409, 0.8601], ["O", 0.8318, 0.6528, 0.9634], ["Hf", 0.5525, 0.5922, 0.7801], ["Hf", 0.5912, 0.7225, 0.8385], ["O", 0.648, 0.8894, 0.8142], ["O", 0.018, 0.0076, 0.9628], ["Zn", 0.4837, 0.5143, 0.6739], ["O", 0.9958, 0.9913, 0.6067], ["Zn", 0.9597, 0.0461, 0.7335], ["O", 0.4291, 0.1478, 0.649], ["O", 0.5733, 0.6896, 0.652], ["Zn", 0.4968, 0.3198, 0.9427], ["O", 0.4356, 0.624, 0.8071], ["O", 0.9101, 0.6474, 0.7479], ["O", 0.1815, 0.832, 0.9624], ["O", 0.6467, 0.8284, 0.9643], ["O", 0.4178, 0.162, 0.7645], ["Zn", 0.7947, 0.5885, 0.6757], ["Zn", 0.3275, 0.4861, 0.6189], ["O", 0.3286, 0.6546, 0.6079], ["Zn", 0.8581, 0.1699, 0.6741], ["O", 0.8279, 0.3462, 0.9155], ["Zn", 0.6389, 0.1881, 0.8903], ["Zn", 0.8877, 0.239, 0.7419], ["O", 0.5051, 0.4944, 0.6035], ["Zn", 0.6903, 0.6916, 0.9478], ["Zn", 0.5396, 0.7498, 0.7351], ["O", 0.8921, 0.097, 0.7641], ["O", 0.7327, 0.3862, 0.8112], ["Zn", 0.1597, 0.1575, 0.6238], ["Zn", 0.7089, 0.9759, 0.8752], ["Zn", 0.3593, 0.8392, 0.7435], ["Hf", 0.3356, 0.4898, 0.9409], ["O", 0.0349, 0.4207, 0.7242], ["O", 0.1937, 0.3427, 0.9638], ["O", 0.0136, 0.5028, 0.6069], ["O", 0.0251, 0.1795, 0.9173], ["O", 0.4513, 0.5717, 0.8661], ["O", 0.2022, 0.0157, 0.9194], ["Zn", 0.1665, 0.165, 0.9391], ["O", 0.6395, 0.3057, 0.6059], ["Zn", 0.7295, 0.9553, 0.7796]]}, "definitions": "The barrier for holes is the channel's valence edge less the insulator's, and that for electrons is the insulator's conduction edge less the channel's. By our own rule, the glass's valence edge passes over one filled level for every 20 anions, which in oxides usually puts it 0.2 to 0.7 eV under the highest, and with nitrogen can put it further. Its conduction edge passes over up to as many empty levels that are spread over fewer than ten atoms.", "run_times": ["r²SCAN and HSE06 on the channel's crystal (4 atoms): 11 s on 16 vCPUs (Intel Xeon).", "melt, quench and vibrations of the glass with PET-MAD, 6 runs (132 atoms): 2,299 to 7,343 s each on 4 vCPUs (AMD EPYC).", "r²SCAN relaxation of the glass in the DFT code, 6 runs (132 atoms): 140 to 523 s each on 16 vCPUs (AMD EPYC, Intel Xeon).", "levels of the glass in the DFT code, once with HSE06 and twice with dielectric-dependent PBE0, 6 runs (132 atoms): 691 to 1,113 s each on 16 vCPUs (AMD EPYC, Intel Xeon).", "melt and quench of the insulator on the channel with PET-MAD, 10 runs (309 atoms): 831 to 2,383 s each on 16 vCPUs (AMD EPYC, Intel Xeon).", "r²SCAN relaxation of the stack in the DFT code, 10 runs (399 atoms): 593 to 1,968 s each on 16 vCPUs (AMD EPYC, Intel Xeon)."]}